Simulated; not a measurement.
{"formula": "YAl8", "space_group": "Pnma", "property": "orbital make-up of the electronic states", "method": {"name": "r²SCAN, with Löwdin's projections of the states", "program": "our DFT code", "known_error": "In our tests on 61 crystals, our DFT code and VASP agreed within 0.05 eV on a centre and 1 point on a share nine times in ten, but another choice of orbitals often changes a share by 10 to 60% of itself, and typically moves a centre by 0.1 eV, or by 0.3 for an early metal's d and 0.7 for a metal's p."}, "notes": ["Our DFT code projects the states on free atoms' orbitals, made orthogonal by Löwdin's method, and our own script averages over energy, so counts and shares are approximate.", "A shell's centre is the mean energy of the middle 80% of its filled states, over all its element's atoms, and its marks are the means around their 10% and 90% points. Its count includes its share of the bonds, so a formally empty shell has one too.", "Energies are from the Fermi level, and states are counted down to −17 eV. A shell may have gaps between its marks, so its centre is a mean and needn't be a level. Weight in a distant band can pull a mark far out, and the centre too.", "Densities of states are of both spins, and are converged to about 5%, except beside narrow peaks and in dips. Those at the Fermi level are averaged over about 0.1 eV, so beside a steep edge they take in its tail.", "The rest of the states lies in shells that aren't named, such as most elements' outer s, or in no orbital, as between the atoms. Most metals' empty p shells aren't projected on, so their neighbours' counts and shares take in part of that weight.", "The d shell of Y is wide enough to take in part of the neighbours' states, so its weight in the filled states and at the Fermi level can be too high."], "values": {"filled_shells": {"Y 4d": {"electrons_per_atom": 2.4, "centre_eV": -2.25, "lower_mark_eV": -5.9, "upper_mark_eV": -0.4}, "Al 3p": {"electrons_per_atom": 2.1, "centre_eV": -3.93, "lower_mark_eV": -8.3, "upper_mark_eV": -0.8}}, "states_at_the_fermi_level_per_eV_per_atom": 0.37, "mean_states_per_eV_per_atom_in_ranges_from_the_fermi_level": {"−1.5 to 0 eV": 0.4, "−0.3 to 0 eV": 0.39, "0 to 0.3 eV": 0.35, "0 to 1.5 eV": 0.42}, "shares_at_the_fermi_level_percent": {"Al 3p": 56, "Y 4d": 18, "the rest": 27}, "states_at_the_fermi_level_per_eV_per_atom_of_its_element": {"Y 4d": 0.58, "Al 3p": 0.23}}, "structure": {"cell": {"a": 11.709, "b": 4.091, "c": 27.145}, "sites": [["Y", "4c", 0.022, 0.25, 0.2015], ["Y", "4c", 0.3998, 0.25, 0.9022], ["Al", "4c", 0.002, 0.25, 0.8855], ["Al", "4c", 0.0578, 0.25, 0.706], ["Al", "4c", 0.1171, 0.25, 0.3186], ["Al", "4c", 0.1596, 0.25, 0.5794], ["Al", "4c", 0.1654, 0.25, 0.9611], ["Al", "4c", 0.1756, 0.25, 0.1049], ["Al", "4c", 0.1793, 0.25, 0.4784], ["Al", "4c", 0.1794, 0.25, 0.8198], ["Al", "4c", 0.2783, 0.25, 0.6679], ["Al", "4c", 0.2946, 0.25, 0.2353], ["Al", "4c", 0.3163, 0.25, 0.3875], ["Al", "4c", 0.3507, 0.25, 0.7598], ["Al", "4c", 0.3568, 0.25, 0.5361], ["Al", "4c", 0.4078, 0.25, 0.1361], ["Al", "4c", 0.4503, 0.25, 0.028], ["Al", "4c", 0.4954, 0.25, 0.4596]], "relaxed_in": "r²SCAN", "starting_structure": "a calculated one from the Open Quantum Materials Database"}, "ground_state": {"method": "r²SCAN", "program": "our DFT code", "energy_above_hull_meV_per_atom": 76, "magnetic_order": "none"}, "notes_on_the_results": {"notes": ["Within 1.5 eV of the Fermi level the density of states, per eV and atom and averaged over about 0.1 eV, is highest (0.49) at the upper end of that range. Within 1.5 eV of the Fermi level it is lowest (0.35) at +0.05 eV."]}, "run_times": {"this_property": ["Our DFT code, r²SCAN single point with density of states (72 atoms, 81 k-points, 288-point k-mesh for the density of states): 11 min on 16 vCPUs (Intel Xeon)."]}}